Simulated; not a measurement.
{"formula": "CsS2AtO8", "space_group": "C2/m", "property": "electric field gradients and quadrupole couplings", "method": {"name": "r²SCAN", "program": "dft", "known_error": "In our tests on 74 crystals, 83 quadrupole couplings of various elements lay typically 10% from the measured ones, and within 25% four times in five, though small ones can be far off."}, "notes": ["The gradients are for atoms at rest. Vzz is the tensor's principal value of largest size. A coupling is the size of eQVzz/h, for the isotope's tabulated quadrupole moment Q (Stone, IAEA, INDC(NDS)-0833, 2021). A site's number counts its element's sites in the structure's order.", "Spin–orbit coupling is left out, which can move the gradients at and beside At. In our tests it moved some heavy elements' by next to nothing, and Bi's in Bi₂Se₃ by over half.", "We haven't compared a gradient at At with measurement, so the known error doesn't cover it.", "The remaining notes are on the crystal's structure and ground state.", "Nearly all the compounds of At from which the hull is built are copies of like elements' compounds, so a missing competing phase is likelier than usual.", "Spin–orbit coupling, left out unless a result names it, is strong in At. In our r²SCAN tests it raised four astatides' formation energies by 0.2 eV per At atom, lowered KAtF₄'s by as much, and narrowed the astatides' gaps by up to 0.9 eV.", "The gap in r²SCAN is typically 20 to 30% too narrow, by our tests."], "structure": {"cell": {"a": 10.021, "b": 5.338, "c": 9.313, "beta": 113.29}, "sites": [["Cs", "2a", 0, 0, 0], ["S", "4i", 0.4048, 0, 0.2595], ["At", "2c", 0, 0, 0.5], ["O", "4i", 0.2903, 0, 0.3161], ["O", "4i", 0.3622, 0, 0.0919], ["O", "8j", 0.0066, 0.2749, 0.3251]], "relaxed_in": "r²SCAN", "starting_structure": "a guess, made by putting other elements into another crystal's structure, with its cell estimated from like compounds, by learned potentials and a fit to DFT's volumes"}, "values": {"sites": {"Cs": {"Vzz_1e21_V_per_m2": -2.13, "asymmetry": 0.17, "isotope": "133Cs", "quadrupole_coupling_size_MHz": 0.176, "highest_NQR_line_MHz": 0.038}, "S": {"Vzz_1e21_V_per_m2": -5.29, "asymmetry": 0.43, "isotope": "33S", "quadrupole_coupling_size_MHz": 8.88, "highest_NQR_line_MHz": 4.57}, "At": {"Vzz_1e21_V_per_m2": -489, "asymmetry": 0.07}, "O1": {"Vzz_1e21_V_per_m2": 12.1, "asymmetry": 0.05, "Vzz_axis": "towards a neighbouring S", "isotope": "17O", "quadrupole_coupling_size_MHz": 7.47, "highest_NQR_line_MHz": 2.24}, "O2": {"Vzz_1e21_V_per_m2": 12.5, "asymmetry": 0.03, "Vzz_axis": "towards a neighbouring S", "isotope": "17O", "quadrupole_coupling_size_MHz": 7.76, "highest_NQR_line_MHz": 2.33}, "O3": {"Vzz_1e21_V_per_m2": 14.7, "asymmetry": 0.5, "Vzz_axis": "at 16° to its shortest bond (to S)", "isotope": "17O", "quadrupole_coupling_size_MHz": 9.12, "highest_NQR_line_MHz": 2.62}}}, "ground_state": {"method": "r²SCAN", "program": "dft", "energy_above_hull_meV_per_atom": 0, "magnetic_order": "none"}, "notes_on_the_results": {"notes": ["By Löwdin's projections, O1's p orbital along the axis of Vzz holds 1.46 electrons, and the two across it 1.75 each on average; O2's p orbital along the axis of Vzz holds 1.44 electrons, and the two across it 1.74 each on average; O3's p orbital along the axis of Vzz holds 1.41 electrons, and the two across it 1.78 each on average. These counts move charge from anions to cations, so they compare only between sites with like neighbours, and to about 0.03 electron. In our tests such counts followed large changes of a gradient, but not always those of about 10%."]}, "run_times": {"this_property": ["r²SCAN single point with electric field gradients (12 atoms, 192 k-points): 37 s on 4 vCPUs (Intel Xeon).", "r²SCAN single point (12 atoms, 192 k-points): 54 s on 4 vCPUs (Intel Xeon).", "Together these used 6.1 vCPU-minutes."]}}